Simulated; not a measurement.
{"formula": "CaYO(BO3)", "space_group": "Pnma", "property": "elastic stiffness", "method": {"name": "r²SCAN, from the stresses under strains of about 1% with the atoms relaxed, at 0 K", "program": "dft", "known_error": "In our tests of r²SCAN on semiconductors and insulators without moments, the bulk modulus was typically 6% from the measured one (167 crystals), and the shear modulus 4%, mostly too high (57)."}, "notes": ["The constants are the independent ones, in Voigt's notation, with x along a and y in the plane of a and b.", "The first three moduli are a polycrystal's, as Hill's means of Reuss's and Voigt's bounds, and they give the sound speeds and the Debye temperature. The hydrostatic bulk modulus is a single crystal's, in the limit of zero pressure. The minimum conductivity is Cahill's estimate of what vibrations alone would carry in the same solid fully disordered, at high temperature, and isn't the crystal's.", "An elastically stable crystal can still have unstable vibrations.", "The remaining notes are on the crystal's structure and ground state.", "The gap in r²SCAN is typically 20 to 30% too narrow, by our tests."], "values": {"bulk_modulus_GPa": 102, "shear_modulus_GPa": 50.1, "young_modulus_GPa": 129, "poisson_ratio": 0.29, "elastically_stable": true, "elastic_constants_GPa": {"C11": 201, "C12": 75.3, "C13": 76.9, "C22": 169, "C23": 54.5, "C33": 149, "C44": 37.6, "C55": 86.4, "C66": 35.5}, "density_g_per_cm3": 3.77, "hydrostatic_bulk_modulus_GPa": 100, "bulk_modulus_bounds_GPa": [100, 104], "shear_modulus_bounds_GPa": [47.4, 52.7], "universal_anisotropy_index": 0.6, "bulk_over_shear_modulus": 2.04, "young_moduli_along_x_y_z_GPa": [147, 135, 115], "linear_compressibilities_along_x_y_z_per_TPa": [1.93, 3.64, 4.38], "longitudinal_sound_speed_km_per_s": 6.69, "transverse_sound_speed_km_per_s": 3.64, "mean_sound_speed_km_per_s": 4.06, "debye_temperature_K": 517, "minimum_lattice_thermal_conductivity_W_per_m_K": 1.4}, "structure": {"cell": {"a": 10.445, "b": 3.58, "c": 9.599}, "sites": [["Ca", "4c", 0.0834, 0.25, 0.1698], ["Y", "4c", 0.1126, 0.25, 0.5875], ["B", "4c", 0.1997, 0.25, 0.8685], ["O", "4c", 0.0065, 0.25, 0.3856], ["O", "4c", 0.0676, 0.25, 0.8511], ["O", "4c", 0.2511, 0.25, 0.0006], ["O", "4c", 0.2761, 0.25, 0.7502]], "relaxed_in": "r²SCAN", "starting_structure": "a calculated one from the Materials Project"}, "ground_state": {"method": "r²SCAN", "program": "dft", "energy_above_hull_meV_per_atom": 0, "magnetic_order": "none"}, "run_times": {"this_property": ["r²SCAN relaxation in a fixed cell for the elastic constants, 3 runs (28 atoms, 48 k-points): from 15 s (5 steps) to 32 s (6 steps) on 16 vCPUs, summing to 72 s.", "r²SCAN relaxation in a fixed cell for the elastic constants, 4 runs (28 atoms, 48 k-points): from 35 s (1 step) to 2.1 min (5 steps) on 4 vCPUs, summing to 5.2 min.", "Together these used 40 vCPU-minutes."]}}